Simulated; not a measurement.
{"formula": "YPdAs", "space_group": "P-62m", "property": "orbital make-up of the electronic states", "method": {"name": "r²SCAN, with Löwdin's projections of the states", "program": "our DFT code", "known_error": "In our tests on 61 crystals, our DFT code and VASP agreed within 0.05 eV on a centre and 1 point on a share nine times in ten, but another choice of orbitals often changes a share by 10 to 60% of itself, and typically moves a centre by 0.1 eV, or by 0.3 for an early metal's d and 0.7 for a metal's p."}, "notes": ["Our DFT code projects the states on free atoms' orbitals, made orthogonal by Löwdin's method, and our own script averages over energy, so counts and shares are approximate.", "A shell's centre is the mean energy of the middle 80% of its filled states, over all its element's atoms, and its marks are the means around their 10% and 90% points. Its count includes its share of the bonds, so a formally empty shell has one too.", "Energies are from the Fermi level, and states are counted down to −12 eV, or −17 for Y 4d, As 4s and As 4p. A shell may have gaps between its marks, so its centre is a mean and needn't be a level. Weight in a distant band can pull a mark far out, and the centre too.", "Densities of states are of both spins, and are converged to about 5%, except beside narrow peaks and in dips. Those at the Fermi level are averaged over about 0.1 eV, so beside a steep edge they take in its tail.", "The rest of the states lies in shells that aren't named, such as most elements' outer s, or in no orbital, as between the atoms. Most metals' empty p shells aren't projected on, so their neighbours' counts and shares take in part of that weight.", "The d shell of Y is wide enough to take in part of the neighbours' states, so its weight in the filled states and at the Fermi level can be too high."], "caution": "The crystal's structure or ground state is in some doubt; see the notes after the results.", "structure": {"cell": {"a": 7.081, "c": 4.008}, "sites": [["Y", "3f", 0.4018, 0, 0], ["Pd", "3g", 0.7345, 0, 0.5], ["As", "1a", 0, 0, 0], ["As", "2d", "1/3", "2/3", 0.5]], "relaxed_in": "r²SCAN", "starting_structure": "a calculated one from the Alexandria database"}, "values": {"filled_shells": {"Y 4d": {"electrons_per_atom": 2.1, "centre_eV": null, "lower_mark_eV": null, "upper_mark_eV": -0.8}, "Pd 4d": {"electrons_per_atom": 9.3, "centre_eV": -3.23, "lower_mark_eV": -4.8, "upper_mark_eV": -1.6}, "As 4s": {"electrons_per_atom": 1.5, "centre_eV": -11.75, "lower_mark_eV": -12.2, "upper_mark_eV": -8.2}, "As 4p": {"electrons_per_atom": 3.8, "centre_eV": -3.77, "lower_mark_eV": -5.6, "upper_mark_eV": -1.2}}, "states_at_the_fermi_level_per_eV_per_atom": 0.11, "mean_states_per_eV_per_atom_in_ranges_from_the_fermi_level": {"−1.5 to 0 eV": 0.43, "−0.3 to 0 eV": 0.12, "0 to 0.3 eV": 0.12, "0 to 1.5 eV": 0.42}, "shares_at_the_fermi_level_percent": {"Y 4d": 58, "As 4p": 17, "Pd 4d": 14, "As 4s": 2, "the rest": 8}, "states_at_the_fermi_level_per_eV_per_atom_of_its_element": {"Y 4d": 0.19, "Pd 4d": 0.047, "As 4s": 0.006, "As 4p": 0.055}}, "ground_state": {"method": "r²SCAN", "program": "our DFT code", "energy_above_hull_meV_per_atom": 13, "magnetic_order": "none"}, "notes_on_the_results": {"notes": ["Part of Y 4d lies far down, among the s bands, which pull its lower mark down to −8.6 eV, and can pull its centre too, which comes out at −3.15 eV, so neither is given as a value.", "Within 1.5 eV of the Fermi level the density of states, per eV and atom and averaged over about 0.1 eV, is highest (0.95) at the upper end of that range. Within 1.5 eV of the Fermi level it is lowest (0.091) at +0.05 eV.", "The remaining notes are on the crystal's structure and ground state.", "Another structure of this formula, one built by analogy with a form of TbPdAs, in space group Pnma, lies 13 meV per atom below the crystal."]}, "run_times": {"this_property": ["Our DFT code, r²SCAN single point with density of states (9 atoms, 324 k-points, 1,936-point k-mesh for the density of states): 23 s on 16 vCPUs (AMD EPYC)."]}}